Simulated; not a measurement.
{"material": "amorphous SiO₂/largely crystalline HfO₂ with an oxide layer of 75% Ge and 25% Po", "family": "dipole layers between amorphous silica and largely crystalline hafnia", "design": {"dopant": "Po", "codopant": "Ge", "share": 75}, "added_cations_1e14_per_cm2": {"Ge": 5.44, "Po": 1.81}, "method": "Learned potentials made this structure. NEP89 quenched the two films, and PET-MAD relaxed them, and then, with every mass set to 25 u, melted the middle of the stack at 5000 K, held it at 3200 K for 4.5 ps, cooled it to 1400 K in 9 ps and then to 100 K, and relaxed it. r²SCAN at 500 eV (PAW, Γ point, dipole correction) then relaxed it for up to 12 steps, towards 0.12 eV/Å. Atoms tagged 0 stayed where the potentials put them, and those tagged 2 moved as one body. The undoped stacks' and crystalline oxides' values were calculated beforehand in the DFT code, with the same PAW files. A threshold shift is the vacuum step of a blank, which is the same stack with a layer of HfO₂, less this stack's.", "check_against_measurements": "This method missed its check: for six elements, differences between mean shifts were 0.32 V off, where 0.25 was allowed and predicting no change gives 0.44. That supports a large change's direction, and not its size. The other quantities are unchecked. No measured shift was compared for Ge. No measured shift was compared for Po.", "limits": "There is no silicon channel, gate metal or fixed charge, and the layer was put at the interface by hand. The potentials have no explicit long-range electrostatics. PET-MAD's energies favour large dipoles more than r²SCAN's do, so it probably exaggerates differences between layers. The slab's free faces can set its gap. The melt's height is fixed by an assumed volume for each oxide, which the added thickness mostly repeats.", "note": "This is one small glass. Its step scatters from glass to glass by 0.6 to 1.2 V, depending on the layer, so only the mean of many is a prediction. A state's shares are as the DFT code divides it among the atoms, and another division would give other shares.", "zero_of_the_shifts": "The blank only adds HfO₂ to HfO₂, which should shift nothing, yet its vacuum step lies 0.26 ± 0.05 V from that of the stack with no layer, for an unknown cause. So the zero of these shifts is unsure by about that much, and those from the blank were mostly more negative than the measured ones.", "threshold_shift_of_all_cells_V": {"mean": -0.609, "standard_error": 0.074, "cells": 126, "mean_from_the_stack_with_no_layer": -0.348}, "r2SCAN": {"vacuum_step_hafnia_less_silica_eV": -1.264, "slab_gap_eV": 3.117, "highest_filled_state_shares": {"O": 0.94, "Si": 0.0, "Hf": 0.05, "Ge": 0.0, "Po": 0.0}, "lowest_empty_state_shares": {"O": 0.47, "Si": 0.01, "Hf": 0.0, "Ge": 0.03, "Po": 0.48}, "threshold_shift_V": -0.344, "largest_force_left_eV_per_angstrom": 0.028, "dopants": {"Ge": {"effective_coordination_number": 4.08, "oxygen_bond_angstrom": 1.765, "share_of_its_oxygens_on_Si": 0.39, "share_of_its_oxygens_on_Hf": 0.43}, "Po": {"effective_coordination_number": 3.7, "oxygen_bond_angstrom": 2.069, "share_of_its_oxygens_on_Si": 0.25, "share_of_its_oxygens_on_Hf": 0.38}}, "Si_O_Si_bridges": 42, "oxygens_on_one_Si": 12, "O_O_bonds": 0}, "structure_from_the_learned_potentials": {"cell_angstrom": [10.5, 10.5, 29.0], "elements": "O O O Si O Si O Si O O O Si Si O Si O Si O O Si O O O Si Si O O O Si Si O Si O Si O Si O Si O Si O O Si O Si O O O O Si O O O O O O O O O O Si O Si O Si O O O O O Si O Hf Hf O Hf O O O O O O Hf O Hf Hf O Hf O Hf O O O O O Hf Hf Hf O O Hf O Hf O O O O Hf Hf O O O Hf O O O Hf O O Hf O O O Hf O O O O O O Hf O Hf O O O Hf O O Hf O O Hf O O O O O Ge O Ge Ge Ge Po O Ge O Po Ge O O O O O O O O O", "tags": "111010011010001111101001000000111001010101100100101101010011110010001110222112122122121111221112111212121121212122121122212221212111212212121221111111111111111111111111", "positions_angstrom": [[2.776, 5.672, 9.88], [5.915, 1.978, 11.888], [4.899, 0.39, 9.84], [3.048, 6.274, 8.4], [5.405, 5.944, 10.016], [3.704, 4.766, 5.935], [3.866, 1.414, 7.445], [5.253, 0.576, 11.413], [9.149, 5.153, 12.597], [5.513, 8.206, 5.32], [6.635, 4.536, 12.319], [8.765, 9.824, 6.253], [5.03, 0.634, 8.262], [2.208, 0.648, 5.496], [2.565, 10.283, 11.531], [4.794, 3.7, 13.873], [5.609, 7.181, 8.946], [8.389, 9.317, 10.932], [8.803, 1.826, 9.657], [8.962, 6.721, 6.444], [4.05, 7.321, 16.671], [8.94, 5.704, 7.724], [10.147, 10.12, 5.408], [4.059, 5.484, 10.858], [7.987, 1.631, 8.239], [7.657, 6.452, 5.473], [0.04, 3.918, 8.881], [5.44, 9.821, 7.37], [5.764, 9.775, 5.763], [8.961, 4.293, 8.52], [3.804, 0.626, 12.111], [6.966, 8.615, 11.156], [0.761, 1.382, 9.015], [3.611, 1.467, 5.845], [2.461, 5.691, 5.332], [3.375, 7.685, 12.988], [8.666, 0.412, 7.442], [5.413, 3.443, 12.37], [1.766, 6.825, 7.579], [1.097, 10.304, 9.034], [6.324, 6.992, 7.517], [8.119, 4.635, 9.903], [0.203, 1.613, 12.612], [6.371, 1.542, 8.312], [6.106, 6.777, 5.912], [10.342, 8.522, 12.37], [8.414, 3.063, 7.59], [5.112, 5.533, 5.509], [2.446, 10.243, 9.914], [1.471, 6.856, 5.97], [6.346, 8.377, 9.688], [0.122, 9.27, 9.769], [4.819, 0.511, 5.168], [0.599, 2.542, 13.876], [8.879, 8.308, 6.849], [4.294, 3.951, 11.309], [3.632, 4.993, 7.555], [3.628, 3.132, 5.522], [9.569, 6.93, 10.404], [7.54, 2.759, 14.15], [9.775, 8.476, 10.853], [7.227, 7.121, 11.797], [1.202, 9.896, 5.915], [1.726, 8.403, 5.435], [4.753, 3.322, 15.448], [1.096, 9.805, 7.519], [4.09, 7.516, 8.598], [7.354, 10.024, 5.436], [4.101, 4.409, 16.49], [0.115, 2.61, 11.327], [10.334, 2.467, 9.742], [10.402, 6.494, 5.702], [4.165, 9.215, 23.398], [9.422, 9.21, 23.41], [5.312, 0.462, 23.832], [2.704, 9.064, 19.675], [4.306, 4.216, 19.509], [0.386, 2.21, 22.013], [7.899, 0.718, 16.012], [5.638, 5.714, 22.013], [5.308, 3.964, 23.827], [6.476, 5.754, 18.279], [4.161, 5.711, 23.397], [8.168, 2.21, 21.827], [5.927, 3.738, 18.331], [1.503, 0.462, 22.295], [7.644, 2.581, 17.915], [7.712, 9.27, 16.266], [4.879, 1.956, 18.495], [8.088, 5.891, 19.648], [0.389, 9.211, 22.015], [8.163, 5.713, 21.826], [4.061, 7.28, 19.611], [1.878, 3.885, 20.182], [4.175, 9.57, 18.493], [1.498, 7.46, 22.291], [8.426, 2.013, 19.702], [2.869, 5.637, 19.746], [6.791, 7.5, 20.131], [2.872, 0.466, 23.771], [4.012, 0.475, 16.984], [0.065, 7.456, 23.825], [0.584, 0.866, 18.372], [5.308, 7.462, 23.828], [4.747, 8.044, 13.783], [7.086, 0.49, 20.269], [8.126, 0.462, 23.788], [5.537, 7.623, 18.297], [4.163, 2.211, 23.4], [2.791, 9.769, 15.923], [2.911, 5.708, 21.808], [9.328, 7.613, 19.957], [1.499, 3.96, 22.293], [2.917, 9.222, 21.81], [9.368, 0.734, 12.924], [5.643, 9.214, 22.018], [3.181, 2.373, 19.656], [1.388, 3.924, 16.185], [2.868, 3.963, 23.766], [9.42, 2.207, 23.41], [0.383, 5.709, 22.01], [9.508, 5.683, 18.358], [8.123, 7.462, 23.783], [6.753, 3.962, 22.309], [0.065, 3.958, 23.827], [6.256, 3.475, 16.182], [2.916, 2.209, 21.809], [4.225, 1.853, 15.579], [2.869, 7.464, 23.76], [1.995, 0.536, 20.178], [8.101, 9.226, 19.651], [6.748, 9.206, 18.177], [9.417, 5.708, 23.409], [9.376, 0.183, 19.26], [8.122, 3.961, 23.783], [8.172, 9.219, 21.827], [0.087, 7.384, 18.327], [0.069, 0.459, 23.83], [1.553, 7.336, 20.139], [6.758, 0.463, 22.312], [9.131, 8.578, 17.507], [5.642, 2.212, 22.019], [6.753, 7.463, 22.31], [6.528, 7.532, 16.127], [6.065, 9.747, 11.891], [2.466, 1.601, 17.941], [3.723, 6.314, 12.214], [0.875, 7.43, 16.291], [7.788, 2.413, 16.034], [1.185, 9.284, 18.393], [0.255, 2.796, 15.574], [5.027, 8.227, 15.479], [1.535, 8.75, 15.334], [7.768, 4.756, 14.054], [0.322, 9.811, 14.76], [9.579, 9.596, 13.545], [1.3, 0.479, 12.222], [2.405, 5.704, 16.052], [8.373, 5.863, 11.15], [2.852, 8.746, 11.918], [5.485, 9.862, 15.929], [2.223, 7.578, 14.13], [0.117, 1.376, 16.52], [7.207, 3.91, 20.066], [10.259, 2.469, 19.228], [8.237, 8.881, 14.339], [9.161, 3.602, 15.811], [1.913, 5.916, 17.995]]}, "structure_after_r2SCAN": {"cell_angstrom": [10.5, 10.5, 29.0], "elements": "O O O Si O Si O Si O O O Si Si O Si O Si O O Si O O O Si Si O O O Si Si O Si O Si O Si O Si O Si O O Si O Si O O O O Si O O O O O O O O O O Si O Si O Si O O O O O Si O Hf Hf O Hf O O O O O O Hf O Hf Hf O Hf O Hf O O O O O Hf Hf Hf O O Hf O Hf O O O O Hf Hf O O O Hf O O O Hf O O Hf O O O Hf O O O O O O Hf O Hf O O O Hf O O Hf O O Hf O O O O O Ge O Ge Ge Ge Po O Ge O Po Ge O O O O O O O O O", "tags": "111010011010001111101001000000111001010101100100101101010011110010001110222112122122121111221112111212121121212122121122212221212111212212121221111111111111111111111111", "positions_angstrom": [[2.817, 5.637, 9.881], [5.998, 1.9, 11.868], [4.934, 0.346, 9.835], [3.048, 6.274, 8.4], [5.44, 5.878, 9.948], [3.704, 4.766, 5.935], [3.866, 1.414, 7.445], [5.307, 0.51, 11.407], [9.247, 5.103, 12.559], [5.513, 8.206, 5.32], [6.72, 4.444, 12.384], [8.765, 9.824, 6.253], [5.03, 0.634, 8.262], [2.208, 0.648, 5.496], [2.642, 10.19, 11.504], [4.919, 3.513, 13.892], [5.613, 7.164, 8.94], [8.443, 9.228, 10.974], [8.82, 1.806, 9.645], [8.962, 6.721, 6.444], [4.288, 7.078, 16.636], [8.94, 5.704, 7.724], [10.147, 10.12, 5.408], [4.126, 5.407, 10.819], [7.987, 1.631, 8.239], [7.657, 6.452, 5.473], [0.04, 3.918, 8.881], [5.44, 9.821, 7.37], [5.764, 9.775, 5.763], [8.961, 4.293, 8.52], [3.853, 0.573, 12.093], [7.012, 8.543, 11.169], [0.812, 1.364, 9.057], [3.611, 1.467, 5.845], [2.461, 5.691, 5.332], [3.523, 7.585, 12.971], [8.666, 0.412, 7.442], [5.492, 3.357, 12.36], [1.766, 6.825, 7.579], [1.128, 10.28, 9.04], [6.324, 6.992, 7.517], [8.127, 4.604, 9.91], [0.25, 1.476, 12.588], [6.371, 1.542, 8.312], [6.106, 6.777, 5.912], [10.481, 8.386, 12.304], [8.414, 3.063, 7.59], [5.112, 5.533, 5.509], [2.497, 10.129, 9.885], [1.471, 6.856, 5.97], [6.376, 8.329, 9.703], [0.122, 9.253, 9.739], [4.819, 0.511, 5.168], [0.703, 2.352, 13.86], [8.879, 8.308, 6.849], [4.384, 3.882, 11.296], [3.632, 4.993, 7.555], [3.628, 3.132, 5.522], [9.604, 6.875, 10.35], [7.861, 2.593, 14.092], [9.833, 8.408, 10.823], [7.26, 7.036, 11.789], [1.202, 9.896, 5.915], [1.726, 8.403, 5.435], [4.942, 3.062, 15.45], [1.096, 9.805, 7.519], [4.09, 7.516, 8.598], [7.354, 10.024, 5.436], [4.368, 4.174, 16.51], [0.096, 2.525, 11.348], [10.349, 2.448, 9.749], [10.402, 6.494, 5.702], [4.437, 8.866, 23.384], [9.693, 8.861, 23.396], [5.583, 0.112, 23.818], [2.948, 8.734, 19.655], [4.554, 3.906, 19.476], [0.657, 1.86, 22.0], [8.195, 0.458, 15.936], [5.909, 5.364, 21.999], [5.579, 3.615, 23.813], [6.738, 5.442, 18.237], [4.433, 5.362, 23.384], [8.439, 1.861, 21.813], [6.164, 3.438, 18.288], [1.774, 0.112, 22.282], [7.869, 2.266, 17.876], [7.952, 9.01, 16.244], [5.131, 1.65, 18.458], [8.342, 5.563, 19.628], [0.66, 8.862, 22.001], [8.434, 5.364, 21.812], [4.299, 6.946, 19.542], [2.134, 3.547, 20.161], [4.404, 9.29, 18.486], [1.769, 7.111, 22.278], [8.645, 1.682, 19.672], [3.096, 5.311, 19.723], [7.035, 7.163, 20.111], [3.143, 0.117, 23.757], [4.242, 0.218, 16.997], [0.336, 7.107, 23.811], [0.823, 0.552, 18.376], [5.579, 7.113, 23.815], [4.892, 7.947, 13.771], [7.322, 0.144, 20.255], [8.397, 0.113, 23.775], [5.786, 7.289, 18.258], [4.434, 1.862, 23.386], [3.009, 9.495, 15.93], [3.182, 5.359, 21.795], [9.574, 7.291, 19.92], [1.77, 3.61, 22.279], [3.188, 8.873, 21.796], [9.472, 0.539, 12.959], [5.914, 8.865, 22.004], [3.448, 2.059, 19.668], [1.698, 3.686, 15.999], [3.14, 3.614, 23.752], [9.691, 1.858, 23.396], [0.654, 5.36, 21.996], [9.743, 5.362, 18.318], [8.394, 7.113, 23.769], [7.025, 3.613, 22.295], [0.336, 3.609, 23.814], [6.476, 3.147, 16.127], [3.187, 1.86, 21.795], [4.38, 1.605, 15.573], [3.14, 7.114, 23.747], [2.23, 0.201, 20.162], [8.33, 8.903, 19.644], [6.994, 8.863, 18.151], [9.688, 5.359, 23.395], [9.576, -0.141, 19.169], [8.393, 3.612, 23.769], [8.443, 8.87, 21.814], [0.316, 7.069, 18.289], [0.34, 0.11, 23.816], [1.804, 6.997, 20.129], [7.029, 0.114, 22.299], [9.376, 8.257, 17.438], [5.913, 1.863, 22.005], [7.024, 7.114, 22.296], [6.746, 7.278, 16.032], [6.107, 9.68, 11.892], [2.705, 1.313, 17.966], [3.877, 6.233, 12.184], [1.113, 7.133, 16.262], [8.052, 2.16, 15.987], [1.424, 8.956, 18.386], [0.484, 2.555, 15.585], [5.241, 8.028, 15.459], [1.728, 8.504, 15.344], [7.951, 4.574, 14.018], [0.54, 9.577, 14.735], [9.764, 9.406, 13.547], [1.348, 0.369, 12.138], [2.679, 5.463, 16.034], [8.431, 5.824, 11.142], [2.98, 8.673, 11.937], [5.736, 9.645, 15.938], [2.391, 7.364, 14.108], [0.421, 1.122, 16.526], [7.446, 3.577, 20.034], [10.486, 2.135, 19.254], [8.453, 8.612, 14.318], [9.413, 3.354, 15.889], [2.152, 5.6, 17.963]]}, "run_times": ["melt and quench of 2 cells with the learned potential PET-MAD, 64 runs (168 atoms): 3,401 to 5,595 s each on 4 vCPUs (AMD EPYC, Intel Xeon).", "r²SCAN relaxation, 128 runs (168 atoms): 415 to 2,333 s each on 16 vCPUs (AMD EPYC, Intel Xeon).", "HSE06 single point, 4 runs (168 atoms): 967 to 1,011 s each on 16 vCPUs (AMD EPYC)."]}